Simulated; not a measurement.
{"formula": "Ca3Cu2Ni(PO4)4", "space_group": "P2_1", "property": "effective masses", "method": {"name": "r²SCAN+U without spin–orbit coupling or phonons, as the bare bands' conductivity masses, averaged over each edge's carriers at 300 K", "program": "The DFT code and BoltzTraP2 26.3.1"}, "notes": ["A carrier's mass is the harmonic mean over directions.", "The distance to the next band is the least at one k-point, among the states within 0.1 eV of the edge.", "A density-of-states mass is that of one band with both spins which would hold as many carriers.", "The moments are held in their order, which a real crystal may have lost at 300 K. Another order, even of nearly the same energy, can halve or double a heavy mass.", "Values are capped at 50 mₑ. A heavier mass is only rough, and the interpolation's noise can make it far too light.", "These masses can depend strongly on the U, and with the same U two codes differed by a quarter in one of our tests. Real carriers in such a crystal may hop as small polarons, which are left out.", "Coordinates of k are in the reciprocal axes of the conventional cell.", "The remaining notes are on the crystal's structure and ground state.", "r²SCAN+U can choose the wrong magnetic order, or give one to a crystal that really has none."], "caution": "Some of these results are doubtful; see the notes after them.", "values": {"electron_mass_mₑ": 11, "electron_masses_by_direction_mₑ": {"along b": 3.6, "at 2° from [101]": "over 50", "at 26° from [10−1]": "over 50"}, "electron_density_of_states_mass_mₑ": 8.8, "effective_density_of_conduction_states_at_300_K_per_cm3": 6.6e+20, "conduction_bottom_at": "zone-boundary point k = (0.5, 0.5, −0.5)", "distance_to_the_next_conduction_band_of_its_spin_eV": 0.0, "distance_to_the_conduction_bottom_of_the_other_spin_eV": 0.13, "hole_mass_mₑ": 5.3, "hole_masses_by_direction_mₑ": {"along b": 1.8, "along a": "over 50", "normal to the ab plane": "over 50"}, "hole_density_of_states_mass_mₑ": 6.8, "effective_density_of_valence_states_at_300_K_per_cm3": 4.4e+20, "valence_top_at": "zone-boundary point k = (0, 0.5, 0)", "distance_to_the_next_valence_band_of_its_spin_eV": 0.0, "distance_to_the_valence_top_of_the_other_spin_eV": 0.36}, "structure": {"cell": {"a": 8.838, "b": 4.894, "c": 14.774, "beta": 94.4}, "sites": [["Ca", "2a", 0.2163, 0, 0.0169], ["Ca", "2a", 0.2536, 0.9761, 0.7496], ["Ca", "2a", 0.2887, 0.934, 0.486], ["Cu", "2a", 0.0721, 0.4439, 0.3696], ["Cu", "2a", 0.2522, 0.964, 0.2518], ["Ni", "2a", 0.4178, 0.512, 0.1273], ["P", "2a", 0.0943, 0.4484, 0.1563], ["P", "2a", 0.1279, 0.4633, 0.5892], ["P", "2a", 0.3728, 0.5055, 0.9063], ["P", "2a", 0.405, 0.4816, 0.3451], ["O", "2a", -0.0019, 0.3746, 0.0712], ["O", "2a", 0.0057, 0.4188, 0.241], ["O", "2a", 0.0372, 0.0502, 0.3967], ["O", "2a", 0.1437, 0.1546, 0.6091], ["O", "2a", 0.1672, 0.7366, 0.1494], ["O", "2a", 0.1619, 0.509, 0.4882], ["O", "2a", 0.237, 0.2541, 0.1649], ["O", "2a", 0.2457, 0.635, 0.6427], ["O", "2a", 0.2629, 0.3721, 0.8367], ["O", "2a", 0.2568, 0.6636, 0.3342], ["O", "2a", 0.3172, 0.451, 0.0023], ["O", "2a", 0.3504, 0.1815, 0.351], ["O", "2a", 0.3768, 0.8233, 0.8939], ["O", "2a", 0.463, 0.8998, 0.0973], ["O", "2a", 0.4902, 0.5308, 0.2602], ["O", "2a", 0.493, 0.5699, 0.4318]], "relaxed_in": "r²SCAN+U (U = 2.4 eV on Ni)", "starting_structure": "a calculated one from the Materials Project"}, "ground_state": {"method": "r²SCAN+U", "program": "dft", "energy_above_hull_meV_per_atom": 0, "magnetic_order": "ferrimagnetic", "kind_of_order_is_decided_in_this_method": false}, "notes_on_the_results": {"notes": ["Electrons, whose edge lies at the zone-boundary point k = (0.5, 0.5, −0.5): 3.58 mₑ along b, 1300 at 2° from [101] and 13000 at 26° from [10−1], with a harmonic mean of 10.7. Their density-of-states mass, that of one band with both spins which would hold as many carriers as all their valleys do, is 8.80 mₑ. Two bands of one spin meet at the edge, to within 5 meV. The other spin's edge lies about 0.13 eV higher.", "Holes, whose edge lies at the zone-boundary point k = (0, 0.5, 0): 1.76 mₑ along b, 980 along a and over 92000 normal to the ab plane, with a harmonic mean of 5.28. Their density-of-states mass, that of one band with both spins which would hold as many carriers as all their valleys do, is 6.76 mₑ. Two bands of one spin meet at the edge, to within 5 meV. The other spin's edge lies about 0.36 eV lower.", "HSE06 puts the valence top at zone-boundary point k = (0, 0.5, 0.5), so the holes' masses may differ from these.", "The gap of these bands, 1.32 eV, is well under HSE06's, 3.78, but HSE06 can overstate the gaps of such compounds, so either may be the nearer.", "The remaining notes are on the crystal's structure and ground state.", "The magnetic order is undecided, since the lowest states are too close to rank with confidence.", "The crystal has moments on Cu, which has no U, and in our tests on such compounds the gap in r²SCAN+U was typically a third of HSE06's."], "on_the_method": {"known_error": "We have no test on magnets or on bands as narrow as its electrons' and holes', whose masses depend strongly on the functional and the U, and whose real carriers often hop as small polarons."}}, "run_times": {"this_property": ["r²SCAN+U single point with band energies, 7 runs (52 atoms, 60 k-points, spin-polarised): from 82 s (bands at 2 k-points) to 7.3 min (bands at 160 k-points) on 16 vCPUs (AMD EPYC), summing to 34 min.", "BoltzTraP2, band interpolation and Boltzmann transport (52 atoms, 10 bands, 106 irreducible k-points): 4 s on 4 vCPUs (Intel Xeon).", "Together these used 9.0 vCPU-hours."]}}